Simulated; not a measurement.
{"material": "MgAg on 6H-SiC(000-1)", "family": "contacts to silicon carbide", "design": {"semiconductor": "6H-SiC", "face": "(000-1)", "contact": "MgAg"}, "name": "MgAg on 6H-SiC(000-1)", "semiconductor": "6H-SiC", "semiconductor_face": "(000-1)", "contact": "MgAg", "contact_structure": "relaxed from COD 1509456", "contact_space_group": "Pm-3m", "spin": "none, so any magnetic order is left out", "terminating_element": null, "segregated_element": null, "method": "Periodic cells of alternating semiconductor and contact, each with two interfaces and its own orientation of the contact, which takes the strain. The learned potential PET-MAD chose each cell's endings and arrangement. Our DFT code then relaxed all but the semiconductor's middle in r²SCAN (PAW, 480 eV). A barrier joins r²SCAN's Fermi level to the bulk's HSE06 band edges through the electrostatic potential in that middle, with spin–orbit coupling in the valence edge. It is the named face's, and the interface energy is the mean of that face's and the opposite one's. The interface energy is against the bulk semiconductor and the strained contact, whose strain energy is the learned potential's, at the chemical potentials given, which are in the middle of any range that is left free, and against the pure element for any added atoms. That with no reservoir has each cell at the potentials that favour it least, of those that the two crystals allow. A relaxation has settled once its forces are under 0.12 eV/Å and the next step promises under 0.03 eV, or once they are under 0.35 eV/Å and two steps have gained under 0.03 eV.", "check_against_measurements": {"summary": "This method failed its comparison with measurements on such contacts. Against 8 published barriers of cleanly laid or reacted contacts on bare 6H-SiC, it was 0.39 eV off (root mean square), and 0.18 eV too high on average. Seven more, on oxygen-covered 3C-SiC, were 0.71 eV too low. Over all 15, the difference between two contacts was 0.51 eV off, which is worse than the 0.41 eV of predicting none, and had the right sign in only 12 of 23 pairs that differ by 0.2 eV or more. Most compounds, and interface energies, are unchecked. The calculated gaps are 0.11 to 0.14 eV under the measured ones in Hara's thesis (Kyoto University). So these values are this method's, and aren't known to be a real contact's.", "properties": {}}, "notes": ["on this polar face the barrier is rough, as the potential's slope in the semiconductor's middle is followed in a straight line to the face", "every interface is clean and at 0 K; the search lets the outer 3 to 4 Å of each crystal mix, which for a reactive metal can take up most or all of the contact, as that may be only 11 Å thick", "the search is short and can miss the lowest arrangement, and the barriers have no image lowering or band bending", "the k-mesh is shifted to leave out the zone's centre, so states at a band's very edge aren't sampled; a negative barrier means that the Fermi level lies in the band, and its size is rough", "VASP supplied the band edges' small steps from the k-mesh to the true extrema, and the spin–orbit shift", "the search could add or remove outer atoms, so the element that meets the contact needn't be the one that usually ends this face"], "electron_barrier_eV": 2.1, "hole_barrier_eV": 0.8, "hse06_band_gap_eV": 2.91, "interface_energy_J_per_m2": 2.06, "interface_energy_with_no_reservoir_J_per_m2": 2.22, "values_are": "means over the cells", "cells_without_a_result": 0, "barrier_standard_error_eV": 0.19, "barrier_standard_error_is": "from the 0.27 eV by which such a contact's cells usually scatter", "chemical_potentials_against_the_elements_eV": {"Si": -0.36, "C": -0.36, "Mg": -0.21, "Ag": -0.21}, "cells": [{"contact_face": "(111)", "contact_strains_percent": [0.6, 0.6], "area_angstrom2": 57.4, "formula": "C63Ag20Mg22Si63", "electron_barrier_eV": 1.99, "hole_barrier_eV": 0.92, "interface_energy_J_per_m2": 2.04, "rough_electron_barrier_at_the_opposite_face_eV": 1.08, "k_mesh": [4, 4, 1], "largest_force_eV_per_angstrom": 0.068, "relaxation_settled": true, "thickest_mixed_layer_angstrom": 0.0, "contact_atoms": 42, "contact_atoms_over_3.6_angstrom_from_the_semiconductors": 29, "structure_from_the_learned_potential": {"lattice_angstrom": [[6.153, 5.329, 0.0], [-7.692, 2.664, 0.0], [1.887, -0.941, 36.547]], "species": ["Mg", "Mg", "Mg", "Ag", "Ag", "Ag", "Mg", "Mg", "Mg", "Ag", "Ag", "Ag", "Si", "Si", "Si", "Si", "Si", "Si", "Si", "C", "C", "C", "C", "C", "C", "C", "Si", "Si", "Si", "Si", "Si", "Si", "Si", "C", "C", "C", "C", "C", "C", "C", "Si", "Si", "Si", "Si", "Si", "Si", "Si", "C", "C", "C", "C", "C", "C", "C", "Si", "Si", "Si", "Si", "Si", "Si", "Si", "C", "C", "C", "C", "C", "C", "C", "Si", "Si", "Si", "Si", "Si", "Si", "Si", "C", "C", "C", "C", "C", "C", "C", "Si", "Si", "Si", "Si", "Si", "Si", "Si", "C", "C", "C", "C", "C", "C", "C", "Si", "Si", "Si", "Si", "Si", "Si", "Si", "C", "C", "C", "C", "C", "C", "C", "Si", "Si", "Si", "Si", "Si", "Si", "Si", "C", "C", "C", "C", "C", "C", "C", "Si", "Si", "Si", "Si", "Si", "Si", "Si", "C", "C", "C", "C", "C", "C", "C", "Mg", "Mg", "Mg", "Mg", "Ag", "Ag", "Mg", "Mg", "Mg", "Ag", "Ag", "Ag", "Mg", "Mg", "Mg", "Ag", "Ag", "Ag", "Mg", "Mg", "Mg", "Ag", "Ag", "Ag", "Mg", "Mg", "Mg", "Ag", "Ag", "Ag"], "cartesian_positions_angstrom": [[-2.006, 1.79, -15.263], [-0.597, 6.176, -15.232], [2.545, 2.71, -15.259], [-4.63, 2.672, -14.726], [4.588, 4.479, -14.092], [0.008, 3.58, -14.039], [-2.934, 4.117, -13.058], [-6.693, 3.439, -13.029], [1.905, 5.86, -12.993], [-1.622, 1.605, -12.552], [-0.953, 5.986, -12.532], [2.531, 3.175, -12.54], [-1.524, 4.468, -10.425], [1.553, 4.414, -10.421], [-0.032, 1.779, -10.425], [-3.055, 1.782, -10.415], [-4.629, 4.461, -10.419], [-0.008, 7.089, -10.414], [4.615, 4.441, -10.352], [-3.079, 3.567, -9.803], [-6.163, 3.552, -9.803], [1.548, 6.215, -9.802], [-0.001, 3.556, -9.795], [-1.539, 6.225, -9.721], [-1.543, 0.885, -9.724], [3.083, 3.553, -9.72], [0.0, 3.554, -7.891], [-3.077, 3.56, -7.889], [1.543, 6.217, -7.888], [-6.158, 3.553, -7.888], [-1.54, 0.888, -7.845], [-1.538, 6.221, -7.842], [3.08, 3.553, -7.842], [-4.615, 2.666, -7.274], [0.007, 5.329, -7.261], [1.534, 2.662, -7.26], [-1.54, 2.672, -7.262], [-7.688, 2.669, -7.243], [-3.075, 5.326, -7.241], [3.073, 5.332, -7.242], [-4.613, 2.666, -5.361], [-3.075, 5.327, -5.344], [-1.538, 2.668, -5.355], [0.004, 5.329, -5.354], [0.004, 0.003, -5.345], [1.536, 2.663, -5.354], [3.075, 5.332, -5.345], [-6.149, 3.553, -4.725], [3.075, 3.552, -4.724], [-3.076, 3.551, -4.725], [-1.535, 6.217, -4.724], [-1.538, 0.891, -4.724], [0.0, 3.553, -4.726], [1.538, 6.22, -4.725], [-6.153, 3.553, -2.831], [3.077, 3.553, -2.831], [-3.077, 3.553, -2.831], [-1.538, 6.217, -2.831], [-1.538, 0.888, -2.831], [0.0, 3.553, -2.831], [1.538, 6.217, -2.831], [0.0, 1.776, -2.204], [1.538, 4.441, -2.204], [-4.615, 4.441, -2.204], [4.615, 4.441, -2.204], [-3.077, 1.776, -2.204], [-1.538, 4.441, -2.204], [0.0, 7.105, -2.204], [0.0, 1.776, -0.317], [1.538, 4.441, -0.317], [-4.615, 4.441, -0.317], [4.615, 4.441, -0.317], [-3.077, 1.776, -0.317], [-1.538, 4.441, -0.317], [0.0, 7.105, -0.317], [-4.615, 2.664, 0.307], [-3.077, 5.329, 0.307], [-1.538, 2.664, 0.307], [0.0, 5.329, 0.307], [0.0, 0.0, 0.307], [1.538, 2.664, 0.307], [3.077, 5.329, 0.307], [-4.615, 2.664, 2.2], [-3.077, 5.329, 2.2], [-1.538, 2.664, 2.2], [0.0, 5.329, 2.2], [0.0, 0.0, 2.2], [1.538, 2.664, 2.2], [3.077, 5.329, 2.2], [0.0, 1.776, 2.831], [1.538, 4.441, 2.831], [-4.615, 4.441, 2.831], [4.615, 4.441, 2.831], [-3.077, 1.776, 2.831], [-1.538, 4.441, 2.831], [0.0, 7.105, 2.831], [0.0, 1.773, 4.725], [1.537, 4.439, 4.727], [-4.616, 4.441, 4.726], [4.613, 4.437, 4.722], [-3.078, 1.774, 4.723], [-1.536, 4.436, 4.723], [0.002, 7.106, 4.724], [-6.152, 3.552, 5.353], [3.075, 3.553, 5.353], [-3.077, 3.549, 5.345], [-1.536, 6.214, 5.338], [-1.54, 0.883, 5.344], [-0.0, 3.547, 5.353], [1.538, 6.216, 5.351], [-1.534, 6.208, 7.225], [-1.548, 0.877, 7.236], [-3.079, 3.548, 7.238], [1.54, 6.218, 7.249], [-6.15, 3.555, 7.252], [0.004, 3.539, 7.253], [3.073, 3.558, 7.256], [-1.541, 7.981, 7.842], [-3.067, 5.328, 7.837], [-1.546, 2.648, 7.851], [-0.002, 5.322, 7.853], [3.073, 5.339, 7.877], [-4.614, 2.665, 7.873], [1.542, 2.66, 7.877], [-1.541, 7.976, 9.73], [-3.091, 5.338, 9.734], [-1.559, 2.621, 9.749], [0.03, 5.305, 9.751], [-4.59, 2.689, 9.79], [3.05, 5.352, 9.815], [1.581, 2.686, 9.814], [3.107, 3.572, 10.367], [-0.016, 3.52, 10.373], [-3.052, 3.578, 10.379], [-6.176, 3.552, 10.403], [1.512, 6.224, 10.422], [-1.527, 6.21, 10.428], [-1.516, 0.863, 10.441], [-1.398, 4.408, 11.836], [0.014, 1.811, 11.883], [0.143, 7.253, 11.883], [4.412, 4.372, 11.946], [-3.92, 3.925, 12.526], [1.454, 5.086, 12.817], [-2.718, 1.665, 13.544], [1.98, 2.604, 14.051], [-1.256, 6.146, 14.204], [-0.653, 3.384, 14.336], [-5.256, 2.525, 14.575], [3.869, 4.48, 14.689], [-3.234, 4.35, 15.545], [-0.13, 0.847, 15.537], [1.304, 5.233, 15.677], [-2.729, 1.694, 16.371], [-1.229, 6.2, 16.86], [1.91, 2.621, 16.764], [3.903, 4.429, 17.564], [-0.725, 3.468, 17.403], [-5.254, 2.594, 17.485], [-3.251, 4.441, 18.448], [-0.097, 0.839, 18.447], [1.252, 5.211, 18.52], [-2.747, 1.711, 19.167], [-1.233, 6.188, 19.598], [1.891, 2.608, 19.559], [3.895, 4.445, 20.508], [-0.749, 3.459, 20.338], [-5.251, 2.581, 20.418]]}, "structure_relaxed_in_r2scan": {"lattice_angstrom": [[6.153, 5.329, 0.0], [-7.692, 2.664, 0.0], [1.873, -0.868, 36.594]], "species": ["Mg", "Mg", "Mg", "Ag", "Ag", "Ag", "Mg", "Mg", "Mg", "Ag", "Ag", "Ag", "Si", "Si", "Si", "Si", "Si", "Si", "Si", "C", "C", "C", "C", "C", "C", "C", "Si", "Si", "Si", "Si", "Si", "Si", "Si", "C", "C", "C", "C", "C", "C", "C", "Si", "Si", "Si", "Si", "Si", "Si", "Si", "C", "C", "C", "C", "C", "C", "C", "Si", "Si", "Si", "Si", "Si", "Si", "Si", "C", "C", "C", "C", "C", "C", "C", "Si", "Si", "Si", "Si", "Si", "Si", "Si", "C", "C", "C", "C", "C", "C", "C", "Si", "Si", "Si", "Si", "Si", "Si", "Si", "C", "C", "C", "C", "C", "C", "C", "Si", "Si", "Si", "Si", "Si", "Si", "Si", "C", "C", "C", "C", "C", "C", "C", "Si", "Si", "Si", "Si", "Si", "Si", "Si", "C", "C", "C", "C", "C", "C", "C", "Si", "Si", "Si", "Si", "Si", "Si", "Si", "C", "C", "C", "C", "C", "C", "C", "Mg", "Mg", "Mg", "Mg", "Ag", "Ag", "Mg", "Mg", "Mg", "Ag", "Ag", "Ag", "Mg", "Mg", "Mg", "Ag", "Ag", "Ag", "Mg", "Mg", "Mg", "Ag", "Ag", "Ag", "Mg", "Mg", "Mg", "Ag", "Ag", "Ag"], "cartesian_positions_angstrom": [[-2.007, 1.768, -15.276], [-0.595, 6.162, -15.241], [2.571, 2.66, -15.26], [-4.625, 2.633, -14.704], [4.589, 4.482, -14.152], [0.03, 3.569, -14.104], [-2.901, 4.132, -13.04], [-6.718, 3.473, -13.005], [1.881, 5.826, -12.95], [-1.663, 1.58, -12.545], [-0.976, 6.04, -12.526], [2.592, 3.172, -12.534], [-1.532, 4.478, -10.438], [1.56, 4.419, -10.436], [-0.035, 1.779, -10.447], [-3.053, 1.787, -10.405], [-4.627, 4.47, -10.406], [-0.013, 7.094, -10.41], [4.615, 4.44, -10.326], [-3.079, 3.566, -9.794], [-6.162, 3.557, -9.801], [1.544, 6.218, -9.8], [-0.004, 3.559, -9.814], [-1.546, 6.228, -9.708], [-1.543, 0.879, -9.724], [3.087, 3.559, -9.709], [-0.002, 3.556, -7.904], [-3.079, 3.56, -7.885], [1.541, 6.218, -7.888], [-6.159, 3.555, -7.89], [-1.54, 0.884, -7.844], [-1.543, 6.221, -7.836], [3.081, 3.556, -7.835], [-4.618, 2.667, -7.267], [0.005, 5.327, -7.258], [1.531, 2.665, -7.258], [-1.539, 2.672, -7.261], [-7.688, 2.671, -7.236], [-3.077, 5.325, -7.23], [3.071, 5.334, -7.235], [-4.616, 2.666, -5.359], [-3.077, 5.326, -5.342], [-1.538, 2.67, -5.357], [0.004, 5.327, -5.355], [0.004, 0.004, -5.344], [1.533, 2.664, -5.355], [3.073, 5.333, -5.344], [-6.15, 3.555, -4.723], [3.074, 3.553, -4.723], [-3.077, 3.551, -4.723], [-1.536, 6.217, -4.723], [-1.538, 0.892, -4.723], [-0.001, 3.554, -4.724], [1.537, 6.221, -4.723], [-6.153, 3.553, -2.831], [3.077, 3.553, -2.831], [-3.077, 3.553, -2.831], [-1.538, 6.217, -2.831], [-1.538, 0.888, -2.831], [0.0, 3.553, -2.831], [1.538, 6.217, -2.831], [0.0, 1.776, -2.204], [1.538, 4.441, -2.204], [-4.615, 4.441, -2.204], [4.615, 4.441, -2.204], [-3.077, 1.776, -2.204], [-1.538, 4.441, -2.204], [0.0, 7.105, -2.204], [0.0, 1.776, -0.317], [1.538, 4.441, -0.317], [-4.615, 4.441, -0.317], [4.615, 4.441, -0.317], [-3.077, 1.776, -0.317], [-1.538, 4.441, -0.317], [0.0, 7.105, -0.317], [-4.615, 2.664, 0.307], [-3.077, 5.329, 0.307], [-1.538, 2.664, 0.307], [0.0, 5.329, 0.307], [0.0, 0.0, 0.307], [1.538, 2.664, 0.307], [3.077, 5.329, 0.307], [-4.615, 2.664, 2.2], [-3.077, 5.329, 2.2], [-1.538, 2.664, 2.2], [0.0, 5.329, 2.2], [0.0, 0.0, 2.2], [1.538, 2.664, 2.2], [3.077, 5.329, 2.2], [0.0, 1.776, 2.831], [1.538, 4.441, 2.831], [-4.615, 4.441, 2.831], [4.615, 4.441, 2.831], [-3.077, 1.776, 2.831], [-1.538, 4.441, 2.831], [0.0, 7.105, 2.831], [0.0, 1.773, 4.723], [1.537, 4.438, 4.725], [-4.617, 4.442, 4.723], [4.613, 4.438, 4.72], [-3.078, 1.773, 4.72], [-1.538, 4.436, 4.72], [0.0, 7.104, 4.721], [-6.153, 3.55, 5.348], [3.075, 3.554, 5.349], [-3.079, 3.549, 5.338], [-1.538, 6.213, 5.334], [-1.54, 0.883, 5.338], [-0.002, 3.547, 5.349], [1.537, 6.216, 5.346], [-1.537, 6.207, 7.219], [-1.55, 0.876, 7.227], [-3.079, 3.547, 7.226], [1.539, 6.219, 7.24], [-6.152, 3.555, 7.244], [0.002, 3.538, 7.245], [3.074, 3.556, 7.247], [-1.544, 7.98, 7.835], [-3.067, 5.324, 7.834], [-1.55, 2.645, 7.842], [-0.004, 5.322, 7.845], [3.071, 5.337, 7.869], [-4.615, 2.667, 7.864], [1.543, 2.66, 7.872], [-1.544, 7.977, 9.718], [-3.096, 5.331, 9.723], [-1.561, 2.621, 9.733], [0.03, 5.301, 9.734], [-4.589, 2.685, 9.77], [3.046, 5.346, 9.792], [1.573, 2.682, 9.793], [3.098, 3.565, 10.356], [-0.021, 3.517, 10.36], [-3.056, 3.575, 10.378], [-6.178, 3.548, 10.394], [1.512, 6.22, 10.398], [-1.531, 6.208, 10.418], [-1.52, 0.859, 10.427], [-1.383, 4.405, 11.807], [0.016, 1.812, 11.849], [0.147, 7.238, 11.842], [4.398, 4.375, 11.908], [-3.898, 3.91, 12.535], [1.477, 5.102, 12.845], [-2.702, 1.659, 13.574], [2.002, 2.606, 14.034], [-1.244, 6.116, 14.184], [-0.621, 3.384, 14.368], [-5.258, 2.516, 14.596], [3.898, 4.467, 14.694], [-3.226, 4.331, 15.53], [-0.126, 0.856, 15.509], [1.318, 5.231, 15.661], [-2.726, 1.676, 16.43], [-1.227, 6.234, 16.859], [1.901, 2.628, 16.775], [3.901, 4.431, 17.618], [-0.729, 3.488, 17.444], [-5.246, 2.608, 17.54], [-3.257, 4.448, 18.45], [-0.103, 0.87, 18.445], [1.26, 5.222, 18.518], [-2.752, 1.734, 19.247], [-1.245, 6.21, 19.619], [1.894, 2.636, 19.595], [3.894, 4.452, 20.685], [-0.737, 3.503, 20.437], [-5.276, 2.634, 20.542]]}}, {"contact_face": "(111)", "contact_strains_percent": [-1.2, -1.2], "area_angstrom2": 73.8, "formula": "C72Ag24Mg27Si77", "electron_barrier_eV": 2.22, "hole_barrier_eV": 0.69, "interface_energy_J_per_m2": 2.09, "rough_electron_barrier_at_the_opposite_face_eV": 1.24, "k_mesh": [4, 4, 1], "largest_force_eV_per_angstrom": 0.052, "relaxation_settled": true, "thickest_mixed_layer_angstrom": 0.0, "contact_atoms": 51, "contact_atoms_over_3.6_angstrom_from_the_semiconductors": 34, "structure_from_the_learned_potential": {"lattice_angstrom": [[9.23, 0.0, 0.0], [4.615, 7.993, 0.0], [-1.809, -3.481, 34.308]], "species": ["Ag", "Ag", "Ag", "Ag", "Mg", "Mg", "Mg", "Mg", "Ag", "Ag", "Ag", "Ag", "Mg", "Mg", "Mg", "Si", "Si", "Si", "Si", "Si", "Si", "Si", "Si", "Si", "C", "C", "C", "C", "C", "C", "C", "C", "C", "Si", "Si", "Si", "Si", "Si", "Si", "Si", "Si", "Si", "C", "C", "C", "C", "C", "C", "C", "C", "C", "Si", "Si", "Si", "Si", "Si", "Si", "Si", "Si", "Si", "C", "C", "C", "C", "C", "C", "C", "C", "C", "Si", "Si", "Si", "Si", "Si", "Si", "Si", "Si", "Si", "C", "C", "C", "C", "C", "C", "C", "C", "C", "Si", "Si", "Si", "Si", "Si", "Si", "Si", "Si", "Si", "C", "C", "C", "C", "C", "C", "C", "C", "C", "Si", "Si", "Si", "Si", "Si", "Si", "Si", "Si", "Si", "C", "C", "C", "C", "C", "C", "C", "C", "C", "Si", "Si", "Si", "Si", "Si", "Si", "Si", "Si", "Si", "C", "C", "C", "C", "C", "C", "C", "C", "C", "Si", "Si", "Si", "Si", "Si", "Si", "Si", "Si", "Si", "C", "C", "C", "C", "C", "C", "C", "C", "C", "Si", "Si", "Si", "Si", "Si", "Mg", "Mg", "Mg", "Mg", "Ag", "Ag", "Ag", "Ag", "Mg", "Mg", "Mg", "Mg", "Ag", "Ag", "Ag", "Ag", "Mg", "Mg", "Mg", "Mg", "Ag", "Ag", "Ag", "Ag", "Mg", "Mg", "Mg", "Mg", "Ag", "Ag", "Ag", "Ag", "Mg", "Mg", "Mg", "Mg"], "cartesian_positions_angstrom": [[5.685, 2.894, -15.266], [7.988, 6.904, -15.277], [10.205, 2.939, -15.244], [12.518, 6.976, -15.024], [5.637, 5.618, -14.325], [3.388, 1.544, -14.183], [7.902, 1.599, -14.047], [10.233, 5.657, -14.054], [7.931, 4.278, -13.206], [5.651, 0.273, -12.767], [3.388, 5.196, -12.644], [4.913, 7.785, -12.646], [10.478, 2.843, -12.602], [7.674, 6.939, -12.57], [5.467, 3.185, -12.583], [7.708, 4.43, -10.522], [10.816, 4.464, -10.409], [9.282, 7.158, -10.404], [12.339, 7.088, -10.42], [6.135, 1.706, -10.412], [9.237, 1.726, -10.416], [3.06, 1.788, -10.394], [4.556, 4.468, -10.365], [6.102, 7.144, -10.363], [6.152, 3.546, -9.846], [7.698, 6.223, -9.847], [9.236, 3.551, -9.825], [10.781, 6.23, -9.771], [7.69, 0.875, -9.774], [4.595, 0.902, -9.715], [4.619, 6.217, -9.705], [3.07, 3.55, -9.7], [1.54, 0.898, -9.702], [9.233, 3.552, -7.907], [7.696, 6.218, -7.908], [6.155, 3.552, -7.909], [10.774, 6.222, -7.875], [7.693, 0.884, -7.877], [4.608, 0.894, -7.847], [4.613, 6.219, -7.838], [3.074, 3.551, -7.838], [1.539, 0.895, -7.839], [9.23, 5.329, -7.28], [7.692, 2.667, -7.28], [6.165, 5.325, -7.271], [10.769, 7.996, -7.252], [4.625, 2.672, -7.244], [7.69, 7.984, -7.245], [12.302, 5.332, -7.236], [10.759, 2.672, -7.236], [9.227, 0.004, -7.237], [-0.002, 0.002, -5.343], [1.535, 2.668, -5.344], [3.076, 5.332, -5.343], [3.078, -0.004, -5.348], [4.62, 2.668, -5.347], [6.161, 5.326, -5.359], [6.156, 0.0, -5.351], [7.693, 2.668, -5.364], [9.228, 5.329, -5.364], [7.69, 0.893, -4.723], [9.227, 3.556, -4.726], [10.764, 6.217, -4.723], [1.539, 0.888, -4.72], [3.078, 3.553, -4.72], [4.62, 6.215, -4.724], [4.616, 0.888, -4.723], [6.157, 3.553, -4.724], [7.694, 6.215, -4.724], [7.692, 0.888, -2.831], [9.23, 3.553, -2.831], [10.768, 6.217, -2.831], [1.538, 0.888, -2.831], [3.077, 3.553, -2.831], [4.615, 6.217, -2.831], [4.615, 0.888, -2.831], [6.153, 3.553, -2.831], [7.692, 6.217, -2.831], [6.153, 1.776, -2.204], [7.692, 4.441, -2.204], [9.23, 7.105, -2.204], [9.23, 1.776, -2.204], [10.768, 4.441, -2.204], [12.307, 7.105, -2.204], [3.077, 1.776, -2.204], [4.615, 4.441, -2.204], [6.153, 7.105, -2.204], [6.153, 1.776, -0.317], [7.692, 4.441, -0.317], [9.23, 7.105, -0.317], [9.23, 1.776, -0.317], [10.768, 4.441, -0.317], [12.307, 7.105, -0.317], [3.077, 1.776, -0.317], [4.615, 4.441, -0.317], [6.153, 7.105, -0.317], [0.0, 0.0, 0.307], [1.538, 2.664, 0.307], [3.077, 5.329, 0.307], [3.077, 0.0, 0.307], [4.615, 2.664, 0.307], [6.153, 5.329, 0.307], [6.153, 0.0, 0.307], [7.692, 2.664, 0.307], [9.23, 5.329, 0.307], [0.0, 0.0, 2.2], [1.538, 2.664, 2.2], [3.077, 5.329, 2.2], [3.077, 0.0, 2.2], [4.615, 2.664, 2.2], [6.153, 5.329, 2.2], [6.153, 0.0, 2.2], [7.692, 2.664, 2.2], [9.23, 5.329, 2.2], [6.153, 1.776, 2.831], [7.692, 4.441, 2.831], [9.23, 7.105, 2.831], [9.23, 1.776, 2.831], [10.768, 4.441, 2.831], [12.307, 7.105, 2.831], [3.077, 1.776, 2.831], [4.615, 4.441, 2.831], [6.153, 7.105, 2.831], [6.153, 1.76, 4.731], [7.696, 4.44, 4.718], [9.224, 7.112, 4.732], [9.242, 1.762, 4.731], [10.768, 4.451, 4.715], [12.312, 7.112, 4.732], [3.064, 1.762, 4.731], [4.61, 4.44, 4.718], [6.154, 7.102, 4.736], [7.7, 0.893, 5.364], [9.234, 3.553, 5.319], [10.768, 6.23, 5.343], [1.538, 0.868, 5.369], [3.072, 3.553, 5.319], [4.616, 6.207, 5.361], [4.605, 0.893, 5.364], [6.153, 3.547, 5.327], [7.691, 6.206, 5.361], [6.152, 3.542, 7.199], [9.282, 3.527, 7.203], [3.023, 3.528, 7.204], [7.692, 6.23, 7.275], [4.614, 6.23, 7.275], [10.768, 6.291, 7.248], [7.714, 0.862, 7.292], [4.59, 0.863, 7.293], [1.537, 0.85, 7.334], [9.256, 5.33, 7.818], [12.279, 5.332, 7.818], [6.153, 5.296, 7.868], [7.711, 2.688, 7.842], [4.593, 2.688, 7.842], [6.152, 0.045, 7.869], [1.537, 2.634, 7.821], [4.608, 7.964, 7.918], [7.696, 7.963, 7.919], [9.529, 5.014, 9.649], [2.788, 5.022, 9.653], [7.863, 3.18, 9.674], [6.155, 4.854, 9.731], [4.444, 3.183, 9.672], [6.157, 0.822, 9.876], [4.41, 7.514, 10.069], [7.903, 7.506, 10.07], [10.773, 2.538, 10.002], [10.767, 6.402, 11.492], [3.908, 1.823, 11.644], [8.395, 1.827, 11.654], [6.144, 6.155, 11.812], [3.809, 4.67, 12.279], [8.481, 4.678, 12.244], [1.538, 0.766, 12.66], [6.15, 0.793, 12.866], [8.443, 7.327, 13.253], [6.156, 3.517, 13.383], [13.084, 7.335, 13.251], [10.744, 3.429, 13.328], [8.472, 2.064, 14.451], [10.777, 6.094, 14.383], [3.818, 2.081, 14.414], [6.137, 6.139, 14.516], [1.529, 0.812, 15.576], [3.808, 4.752, 15.325], [6.137, 0.778, 15.555], [8.49, 4.756, 15.223], [6.165, 3.48, 16.252], [8.451, 7.39, 16.231], [10.75, 3.467, 16.351], [13.065, 7.408, 16.244], [8.46, 2.083, 17.319], [10.768, 6.118, 17.307], [3.84, 2.096, 17.206], [6.129, 6.144, 17.339], [3.817, 4.767, 18.311], [1.52, 0.804, 18.442], [8.468, 4.762, 18.204], [6.139, 0.78, 18.273]]}, "structure_relaxed_in_r2scan": {"lattice_angstrom": [[9.23, 0.0, 0.0], [4.615, 7.993, 0.0], [-1.738, -3.476, 34.256]], "species": ["Ag", "Ag", "Ag", "Ag", "Mg", "Mg", "Mg", "Mg", "Ag", "Ag", "Ag", "Ag", "Mg", "Mg", "Mg", "Si", "Si", "Si", "Si", "Si", "Si", "Si", "Si", "Si", "C", "C", "C", "C", "C", "C", "C", "C", "C", "Si", "Si", "Si", "Si", "Si", "Si", "Si", "Si", "Si", "C", "C", "C", "C", "C", "C", "C", "C", "C", "Si", "Si", "Si", "Si", "Si", "Si", "Si", "Si", "Si", "C", "C", "C", "C", "C", "C", "C", "C", "C", "Si", "Si", "Si", "Si", "Si", "Si", "Si", "Si", "Si", "C", "C", "C", "C", "C", "C", "C", "C", "C", "Si", "Si", "Si", "Si", "Si", "Si", "Si", "Si", "Si", "C", "C", "C", "C", "C", "C", "C", "C", "C", "Si", "Si", "Si", "Si", "Si", "Si", "Si", "Si", "Si", "C", "C", "C", "C", "C", "C", "C", "C", "C", "Si", "Si", "Si", "Si", "Si", "Si", "Si", "Si", "Si", "C", "C", "C", "C", "C", "C", "C", "C", "C", "Si", "Si", "Si", "Si", "Si", "Si", "Si", "Si", "Si", "C", "C", "C", "C", "C", "C", "C", "C", "C", "Si", "Si", "Si", "Si", "Si", "Mg", "Mg", "Mg", "Mg", "Ag", "Ag", "Ag", "Ag", "Mg", "Mg", "Mg", "Mg", "Ag", "Ag", "Ag", "Ag", "Mg", "Mg", "Mg", "Mg", "Ag", "Ag", "Ag", "Ag", "Mg", "Mg", "Mg", "Mg", "Ag", "Ag", "Ag", "Ag", "Mg", "Mg", "Mg", "Mg"], "cartesian_positions_angstrom": [[5.642, 2.906, -15.25], [7.947, 6.888, -15.25], [10.171, 2.926, -15.214], [12.481, 7.004, -14.972], [5.612, 5.632, -14.232], [3.354, 1.517, -14.126], [7.862, 1.638, -13.978], [10.178, 5.65, -13.997], [7.882, 4.293, -13.152], [5.678, 0.248, -12.702], [3.34, 5.257, -12.606], [4.972, 7.902, -12.643], [10.484, 2.874, -12.565], [7.709, 6.94, -12.517], [5.41, 3.144, -12.553], [7.71, 4.432, -10.526], [10.823, 4.455, -10.412], [9.3, 7.156, -10.396], [12.33, 7.072, -10.425], [6.142, 1.703, -10.41], [9.252, 1.724, -10.424], [3.075, 1.787, -10.397], [4.558, 4.468, -10.378], [6.112, 7.152, -10.372], [6.157, 3.546, -9.856], [7.705, 6.224, -9.853], [9.237, 3.546, -9.831], [10.786, 6.217, -9.764], [7.701, 0.864, -9.797], [4.602, 0.901, -9.713], [4.626, 6.22, -9.723], [3.081, 3.546, -9.704], [1.553, 0.899, -9.704], [9.235, 3.549, -7.911], [7.698, 6.22, -7.913], [6.156, 3.55, -7.914], [10.777, 6.217, -7.868], [7.697, 0.88, -7.883], [4.61, 0.894, -7.844], [4.619, 6.219, -7.845], [3.079, 3.548, -7.839], [1.546, 0.895, -7.84], [9.229, 5.326, -7.278], [7.693, 2.663, -7.284], [6.167, 5.323, -7.273], [10.772, 7.993, -7.25], [4.627, 2.671, -7.242], [7.694, 7.983, -7.242], [12.309, 5.331, -7.236], [10.762, 2.671, -7.237], [9.231, 0.002, -7.239], [-0.001, 0.002, -5.346], [1.534, 2.668, -5.346], [3.077, 5.33, -5.344], [3.078, -0.006, -5.348], [4.622, 2.668, -5.348], [6.16, 5.325, -5.36], [6.156, -0.0, -5.351], [7.692, 2.664, -5.366], [9.229, 5.327, -5.364], [7.692, 0.891, -4.725], [9.227, 3.554, -4.728], [10.766, 6.216, -4.726], [1.54, 0.889, -4.723], [3.078, 3.552, -4.722], [4.62, 6.216, -4.726], [4.616, 0.889, -4.725], [6.159, 3.553, -4.727], [7.694, 6.214, -4.726], [7.692, 0.888, -2.831], [9.23, 3.553, -2.831], [10.768, 6.217, -2.831], [1.538, 0.888, -2.831], [3.077, 3.553, -2.831], [4.615, 6.217, -2.831], [4.615, 0.888, -2.831], [6.153, 3.553, -2.831], [7.692, 6.217, -2.831], [6.153, 1.776, -2.204], [7.692, 4.441, -2.204], [9.23, 7.105, -2.204], [9.23, 1.776, -2.204], [10.768, 4.441, -2.204], [12.307, 7.105, -2.204], [3.077, 1.776, -2.204], [4.615, 4.441, -2.204], [6.153, 7.105, -2.204], [6.153, 1.776, -0.317], [7.692, 4.441, -0.317], [9.23, 7.105, -0.317], [9.23, 1.776, -0.317], [10.768, 4.441, -0.317], [12.307, 7.105, -0.317], [3.077, 1.776, -0.317], [4.615, 4.441, -0.317], [6.153, 7.105, -0.317], [0.0, 0.0, 0.307], [1.538, 2.664, 0.307], [3.077, 5.329, 0.307], [3.077, 0.0, 0.307], [4.615, 2.664, 0.307], [6.153, 5.329, 0.307], [6.153, 0.0, 0.307], [7.692, 2.664, 0.307], [9.23, 5.329, 0.307], [0.0, 0.0, 2.2], [1.538, 2.664, 2.2], [3.077, 5.329, 2.2], [3.077, 0.0, 2.2], [4.615, 2.664, 2.2], [6.153, 5.329, 2.2], [6.153, 0.0, 2.2], [7.692, 2.664, 2.2], [9.23, 5.329, 2.2], [6.153, 1.776, 2.831], [7.692, 4.441, 2.831], [9.23, 7.105, 2.831], [9.23, 1.776, 2.831], [10.768, 4.441, 2.831], [12.307, 7.105, 2.831], [3.077, 1.776, 2.831], [4.615, 4.441, 2.831], [6.153, 7.105, 2.831], [6.152, 1.763, 4.729], [7.694, 4.441, 4.716], [9.222, 7.114, 4.729], [9.241, 1.764, 4.726], [10.768, 4.454, 4.711], [12.314, 7.114, 4.729], [3.064, 1.764, 4.726], [4.611, 4.441, 4.717], [6.153, 7.102, 4.733], [7.701, 0.897, 5.363], [9.233, 3.555, 5.314], [10.768, 6.234, 5.337], [1.537, 0.87, 5.365], [3.071, 3.555, 5.314], [4.616, 6.206, 5.362], [4.604, 0.897, 5.362], [6.152, 3.546, 5.33], [7.689, 6.205, 5.361], [6.151, 3.546, 7.198], [9.28, 3.528, 7.184], [3.023, 3.527, 7.186], [7.691, 6.229, 7.267], [4.612, 6.229, 7.268], [10.767, 6.29, 7.227], [7.718, 0.866, 7.284], [4.584, 0.864, 7.282], [1.536, 0.844, 7.313], [9.261, 5.327, 7.809], [12.273, 5.327, 7.814], [6.151, 5.297, 7.88], [7.713, 2.694, 7.85], [4.587, 2.692, 7.849], [6.151, 0.044, 7.857], [1.535, 2.63, 7.801], [4.607, 7.964, 7.907], [7.694, 7.963, 7.908], [9.54, 5.019, 9.637], [2.766, 5.011, 9.644], [7.887, 3.205, 9.674], [6.148, 4.829, 9.736], [4.412, 3.197, 9.673], [6.15, 0.871, 9.832], [4.394, 7.475, 10.033], [7.9, 7.476, 10.035], [10.762, 2.508, 9.964], [10.761, 6.388, 11.491], [3.917, 1.795, 11.626], [8.367, 1.786, 11.621], [6.143, 6.165, 11.805], [3.81, 4.665, 12.27], [8.472, 4.659, 12.226], [1.532, 0.778, 12.661], [6.142, 0.806, 12.855], [8.457, 7.321, 13.24], [6.135, 3.524, 13.426], [13.061, 7.34, 13.232], [10.744, 3.443, 13.42], [8.481, 2.045, 14.447], [10.782, 6.109, 14.386], [3.814, 2.067, 14.413], [6.135, 6.178, 14.507], [1.528, 0.825, 15.661], [3.819, 4.749, 15.3], [6.146, 0.781, 15.562], [8.489, 4.756, 15.171], [6.172, 3.498, 16.262], [8.463, 7.378, 16.211], [10.752, 3.487, 16.357], [13.057, 7.398, 16.226], [8.474, 2.087, 17.317], [10.779, 6.112, 17.337], [3.848, 2.097, 17.207], [6.134, 6.169, 17.358], [3.842, 4.767, 18.282], [1.537, 0.824, 18.512], [8.472, 4.766, 18.212], [6.17, 0.778, 18.302]]}}], "notes_on_the_results": {"notes": ["the search could add or remove atoms at the chemical potentials given, as if from a reservoir, and the interface energy includes what that gained; had the two crystals been their only source, with pure elements left over, the same cells would give 2.22 J/m², or less if those elements reacted in turn"]}, "run_times": ["structure search with the learned potential PET-MAD, 2 runs (168 to 200 atoms): 512 to 600 s each on 16 vCPUs (Intel Xeon).", "r²SCAN relaxation in our DFT code, 2 runs (168 to 200 atoms): 135 to 164 s each on 16 vCPUs (AMD EPYC).", "r²SCAN single point in our DFT code (168 atoms): 615 s on 16 vCPUs (Intel Xeon).", "r²SCAN single point in our DFT code (200 atoms): 567 s on 16 vCPUs (AMD EPYC)."]}